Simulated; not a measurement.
{"formula": "Cd2Sn2AsP3", "space_group": "C2", "property": "point defect", "of": {"defect": "C on As's site"}, "method": {"name": "r²SCAN+rVV10 supercell at one k-point, searched from several starting structures in PBEsol, corrected for its size, and set against HSE06's band edges", "program": "VASP 6.6.1, with our DFT code for the band edges and the permittivity, and pydefect 0.10.1 for the correction", "known_error": "Twenty-four acceptors' levels were 0.26 eV from measured ones on average, and mostly too deep; formation energies were 0.5 eV off for Schottky and Frenkel pairs, nearly all in halides, and a like calculation of neutral oxygen vacancies was 0.8 eV off."}, "notes": ["Charges from +1 to −1 were calculated, in a supercell of 48 atoms whose images lie 11.1 Å apart. There, at one mean-value k-point, away from Γ, VASP relaxed ten defect structures with PBEsol, and then, with r²SCAN+rVV10, the best at each charge that the defect held. A relaxation stops, often at its first step in the second functional, once it is predicted to gain under 4 meV more in the first or 8 meV in the second, and that gain is counted. One that runs out of steps may have up to 50 meV left. The size correction (after Kumagai and Oba) uses a static permittivity of 13.9 to 14.3 by axis.", "Only the nearest neighbours are listed, so longer bonds may be left out."], "caution": "Some of these results are doubtful; see the notes after them.", "structure": {"cell": {"a": 13.079, "b": 5.939, "c": 5.977, "beta": 116.97}, "sites": [["Cd", "4c", 0.1297, 0, 0.8697], ["Sn", "4c", 0.1256, 0.511, 0.3785], ["As", "2a", 0, 0.2561, 0], ["P", "2b", 0, 0.751, 0.5], ["P", "4c", 0.2505, 0.2596, 0.7409]], "relaxed_in": "r²SCAN+rVV10", "starting_structure": "a calculated one from the Open Quantum Materials Database"}, "values": {"stable_charges": null, "transition_levels": null, "formation_energy_with_fermi_level_at_valence_band_top_eV": null, "formation_energy_with_fermi_level_in_mid_gap_eV": null}, "ground_state": {"method": "r²SCAN+rVV10", "program": "our DFT code", "energy_above_hull_meV_per_atom": 2, "magnetic_order": "none"}, "notes_on_the_results": {"notes": ["The band edges are HSE06's, by our DFT code, 1.0 eV apart. Aligned by the mean electrostatic potential, HSE06's valence-band top lies 0.22 eV below r²SCAN+rVV10's, and its conduction-band bottom 0.15 eV above r²SCAN+rVV10's, whose gap is 0.60 eV with the supercell's settings. These values leave out spin–orbit coupling, which narrows the ground state's gap by 0.02 eV. Unless it is said below, a deep level stays put while those edges move, so its depth changes by that edge's shift.", "The defect's levels aren't settled, since at a charge of 0 the whole cell rearranged. Started from the same rearrangement, the perfect supercell gains nothing that matters in PBEsol, so the rearrangement is the defect's own, and reaches too far for this cell.", "The study goes on without counting those runs of the defect, so none of the numbers below is settled. That leaves no calculated state at a charge of 0, though one there may be stable. It may lie far lower, so any formation energy below may be far too high, and any charge beyond those that were calculated is a guess. As the Fermi level rises through the gap, the defect's charge goes from 0 to −1. (0/−1) isn't settled: at a charge of 0, a state that holds its hole may be missing. It isn't known whether the defect can turn positive.", "At a charge of −1, it has 2 Sn at 2.16 Å and 2 Cd at 2.27 Å, where As had 2 Sn at 2.60 Å and 2 Cd at 2.64 Å.", "Formation energy, not settled: 2.76 eV with the Fermi level in mid-gap (3.22 eV or less at the valence-band top and 2.28 eV at the conduction-band bottom), under the conditions of growth that favour the defect most, with chemical potentials, counted from the elements at 0 K, of 0.00 eV for C and −0.36 eV for As, in equilibrium with elemental C, elemental Cd, elemental Sn and solid CdSnAs₂ from the Materials Project. These energies put the crystal 2 meV per atom above its competing phases of other formulas, which is within the functional's error, so it is taken as level with them, which narrows the chemical potentials' range or fixes them.", "At a charge of 0 at least one starting structure didn't settle, or rearranged the whole cell, and is left out.", "These further numbers aren't settled. A state at a charge of 0 isn't counted, since the whole cell rearranged. If it is counted, then by r²SCAN+rVV10's own states, at +1, 0 and −1, (0/−1) lies 1.52 eV inside the valence band, and the uncounted state at a charge of 0 misses being stable by 1.52 eV.", "The remaining notes are on the crystal's structure and ground state.", "At its size, the gap in r²SCAN+rVV10 is typically 20 to 40% too narrow, by our tests, and can be under half the real one."]}, "run_times": {"this_property": ["Our DFT code, r²SCAN single point, 2 runs (8 atoms): 12 s (48 k-points) and 27 s (200 k-points) on 4 vCPUs.", "Our DFT code, r²SCAN single point with band energies, 2 runs (8 atoms, 128 k-points): 17 s (bands at 5 k-points) and 34 s (bands at 194 k-points) on 4 vCPUs (Intel Xeon 6975P-C).", "Our DFT code, HSE06 single point (8 atoms, 75 k-points): 68 s on 16 vCPUs (AMD EPYC).", "Our DFT code, r²SCAN single point with band energies (8 atoms, 5×5×5 k-mesh, bands at 4 k-points): 10 s on 4 vCPUs (Intel Xeon 6975P-C).", "Our DFT code, r²SCAN DFPT Γ-point phonons, permittivity and Born charges with their ground state (8 atoms, 200 k-points, further k-points of its own for the field's response): 20 min on 4 vCPUs (Intel Xeon Platinum 8259CL).", "pydefect, finite-size charge corrections, 9 runs: 2 to 4 s each on 4 vCPUs, summing to 25 s.", "Its runs, timed or not, include those on the perfect crystal, and any on an element, but not those behind its hull of competing phases."]}}